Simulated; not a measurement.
{"formula": "BaC2O2N2", "space_group": "R-3c", "property": "Seebeck coefficient against doping and temperature", "of": {"carriers": "holes"}, "method": {"name": "Boltzmann equation at a constant relaxation time, on HSE06's bands with spin–orbit coupling, as our own script fitted them to its levels and r²SCAN's", "program": "The DFT code and BoltzTraP2 26.3.1", "known_error": "In our only tests with gaps over 1 eV in r²SCAN, on three oxides and TiCoSb, whose gaps reach 2.2 eV, it fell short of all 14 measured coefficients, typically by a third."}, "notes": ["BoltzTraP2 interpolated the bands from 23 k-points that symmetry leaves distinct, and misses further points near the edges by about 5 meV.", "Each mass is that of one parabolic band with as many holes and the same conductivity or Seebeck coefficient.", "The values without an axis are for grains of all orientations side by side.", "While one sign of carrier conducts, the coefficient depends on how the relaxation time changes with energy, and not on its length. The second set of values has scattering in proportion to the density of states, which in doped crystals missed measurements by more, nearly always falling short, and sometimes had the wrong sign.", "Doping only moves the Fermi level in the static crystal's bands, which is crude at 10²¹ per cm³. Phonon drag and polarons are left out, and whether the crystal can be so doped or so heated isn't calculated.", "The remaining notes are on the crystal's structure and ground state.", "The gap in r²SCAN is typically 20 to 30% too narrow, by our tests."], "caution": "Some of these results are doubtful; see the notes after them.", "structure": {"cell": {"a": 7.101, "c": 40.674}, "sites": [["Ba", "6a", 0, 0, 0.25], ["Ba", "12c", 0, 0, 0.1498], ["C", "36f", 0.038, 0.2023, 0.4621], ["O", "36f", 0.0068, 0.2685, 0.703], ["N", "36f", 0.0391, 0.2107, 0.5385]], "relaxed_in": "r²SCAN", "starting_structure": "a calculated one from the Materials Project"}, "values": {"net_doping_per_cm3": [1e+18, 1e+19, 1e+20, 1e+21], "seebeck_coefficient_microvolt_per_K": {"300 K": [754, 555, 356, 155], "600 K": [819, 621, 422, 225], "900 K": [860, 662, 464, 267]}, "seebeck_coefficient_with_scattering_by_density_of_states_microvolt_per_K": {"300 K": [737, 539, 340, 142], "600 K": [815, 617, 419, 224], "900 K": [875, 677, 479, 284]}, "seebeck_coefficient_by_axis_microvolt_per_K": {"a": {"300 K": [750, 552, 353, 151], "600 K": [813, 615, 416, 219], "900 K": [854, 656, 458, 261]}, "c": {"300 K": [808, 610, 411, 210], "600 K": [872, 673, 475, 277], "900 K": [903, 704, 506, 308]}}, "conductivity_over_relaxation_time_1e18_per_ohm_m_s": {"300 K": [0.0019, 0.019, 0.19, 1.6], "600 K": [0.00096, 0.0096, 0.095, 0.86], "900 K": [0.00066, 0.0066, 0.066, 0.62]}, "conductivity_over_relaxation_time_by_axis_1e18_per_ohm_m_s": {"a": {"300 K": [0.0027, 0.027, 0.26, 2.2], "600 K": [0.0013, 0.013, 0.13, 1.2], "900 K": [0.00087, 0.0087, 0.087, 0.81]}, "c": {"300 K": [0.00036, 0.0036, 0.036, 0.35], "600 K": [0.00028, 0.0028, 0.028, 0.27], "900 K": [0.00024, 0.0024, 0.024, 0.24]}}, "fermi_level_below_the_valence_band_top_eV": {"300 K": [-0.19, -0.13, -0.07, -0.01], "600 K": [-0.43, -0.31, -0.19, -0.07], "900 K": [-0.68, -0.5, -0.32, -0.14]}, "conductivity_mass_in_electron_masses": {"300 K": [15, 15, 15, 18], "600 K": [29, 29, 30, 33], "900 K": [43, 43, 43, 45]}, "seebeck_mass_in_electron_masses": {"300 K": [7.5, 7.5, 7.4, 6.4], "600 K": [6.2, 6.2, 6.2, 6.0], "900 K": [5.7, 5.7, 5.7, 5.6]}, "highest_power_factor_over_relaxation_time_1e10_W_per_m_K2_s": {"300 K": 4.1, "600 K": 4.4, "900 K": 4.4}, "doping_at_that_power_factor_per_cm3": {"300 K": 6e+20, "600 K": 1e+21, "900 K": 1e+21}, "seebeck_coefficient_at_that_power_factor_microvolt_per_K": {"300 K": 196, "600 K": 225, "900 K": 267}, "gap_of_these_bands_eV": 5.99}, "ground_state": {"method": "r²SCAN", "program": "dft", "energy_above_hull_meV_per_atom": 0, "magnetic_order": "none"}, "notes_on_the_results": {"notes": ["The holes are so heavy that they may hop rather than move in bands, which the calculation assumes.", "The bands are r²SCAN's, corrected by a fit to HSE06's own levels at 26 k-points. Near the edges the fit misses a point that is left out of it by about 14 meV, on average.", "The bands have a gap of 5.99 eV, against a gap of 5.09 eV in r²SCAN with spin–orbit coupling.", "Within 0.3 eV of their top, the valence bands have maxima at a point near k = (0.32, 0.32, 0) (2 valleys, shared by 2 bands), at Γ (one valley, 0.06 eV lower), at the zone-boundary point k = (0, 0, 1.5) (one valley, 0.08 eV lower), at the zone-boundary point k = (0, 0, 1.5) (one valley, 0.10 eV lower) and further off at other points. Here k is in the reciprocal axes of the conventional cell. Near the valence band's top the fit misses one of HSE06's own levels by 84 meV, so a valley there may be only the fit's, and the holes' masses and coefficients may be well off. Near the conduction band's bottom the fit misses one of HSE06's own levels by 63 meV. Valleys with a barrier of under 15 meV between them count as one.", "The highest power factor is sought among the dopings of 10¹⁷ to 10²¹ per cm³ that give the coefficient the carriers' own sign, and leave the Fermi level within 0.5 eV of the gap. At 600 and 900 K it is still rising at one of those limits.", "The remaining notes are on the crystal's structure and ground state.", "An estimate puts this formula's other structure higher. It rests on a stored DFT result in the DFT code's r²SCAN+rVV10, shifted by a fit to the scale of the DFT code's r²SCAN. Only the shift depends on a structure that a learned potential relaxed."]}, "run_times": {"this_property": ["r²SCAN+SOC single point with band energies, 3 runs (42 atoms, 25 k-points): from 18 s (bands at 4 k-points) to 71 s (bands at 39 k-points) on 16 vCPUs (AMD EPYC), summing to 2.0 min.", "Gaussian-process model of a hybrid's correction to the bands, 3 runs: 1 to 2 s each on 4 vCPUs (AMD EPYC), summing to 4 s.", "HSE06+SOC single point with band energies, 4 runs (42 atoms, 16 k-points, light settings): from 6.1 min (bands at 4 k-points) to 7.3 min (bands at 6 k-points) on 16 vCPUs (AMD EPYC), summing to 26 min.", "BoltzTraP2, band interpolation and Boltzmann transport (42 atoms, 34 bands, 23 irreducible k-points): 5 s on 4 vCPUs (AMD EPYC).", "BoltzTraP2, band interpolation and search for valleys (42 atoms, 34 bands, 23 irreducible k-points): 3 s on 4 vCPUs (AMD EPYC).", "Together these used 7.5 vCPU-hours."]}}